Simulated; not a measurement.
{"formula": "CaSc2Zn6", "space_group": "P6/mmm", "property": "orbital make-up of the electronic states", "method": {"name": "r²SCAN, with Löwdin's projections of the states", "program": "our DFT code", "known_error": "In our tests on 61 crystals, our DFT code and VASP agreed within 0.05 eV on a centre and 1 point on a share nine times in ten, but another choice of orbitals often changes a share by 10 to 60% of itself, and typically moves a centre by 0.1 eV, or by 0.3 for an early metal's d and 0.7 for a metal's p."}, "notes": ["Our DFT code projects the states on free atoms' orbitals, made orthogonal by Löwdin's method, and our own script averages over energy, so counts and shares are approximate.", "A shell's centre is the mean energy of the middle 80% of its filled states, over all its element's atoms, and its marks are the means around their 10% and 90% points. Its count includes its share of the bonds, so a formally empty shell has one too.", "In our tests against measurement (in arXiv:1505.05245 and arXiv:2007.11150), r²SCAN put the d states of Zn and Cd 1.6 to 3.2 eV too high.", "Energies are from the Fermi level, and states are counted down to −17 eV. A shell may have gaps between its marks, so its centre is a mean and needn't be a level. Weight in a distant band can pull a mark far out, and the centre too.", "Densities of states are of both spins, and are converged to about 5%, except beside narrow peaks and in dips. Those at the Fermi level are averaged over about 0.1 eV, so beside a steep edge they take in its tail.", "The rest of the states lies in shells that aren't named, such as most elements' outer s, or in no orbital, as between the atoms. Most metals' empty p shells aren't projected on, so their neighbours' counts and shares take in part of that weight.", "The empty d shell of Ca is projected on for the shares, and not for the counts.", "The d shells of Ca and Sc are wide enough to take in part of the neighbours' states, so their weight in the filled states and at the Fermi level can be too high."], "values": {"filled_shells": {"Sc 3d": {"electrons_per_atom": 2.2, "centre_eV": -1.55, "lower_mark_eV": -5.1, "upper_mark_eV": -0.2}, "Zn 3d": {"electrons_per_atom": 10.0, "centre_eV": -7.25, "lower_mark_eV": -7.7, "upper_mark_eV": -6.8}}, "states_at_the_fermi_level_per_eV_per_atom": 0.51, "mean_states_per_eV_per_atom_in_ranges_from_the_fermi_level": {"−1.5 to 0 eV": 0.55, "−0.3 to 0 eV": 0.57, "0 to 0.3 eV": 0.52, "0 to 1.5 eV": 0.53}, "shares_at_the_fermi_level_percent": {"Sc 3d": 49, "Ca 3d": 12, "Zn 3d": 1, "the rest": 38}, "states_at_the_fermi_level_per_eV_per_atom_of_its_element": {"Ca 3d": 0.54, "Sc 3d": 1.14, "Zn 3d": 0.01}}, "structure": {"cell": {"a": 7.588, "c": 3.276}, "sites": [["Ca", "1a", 0, 0, 0], ["Sc", "2c", "1/3", "2/3", 0], ["Zn", "6k", 0.3385, 0, 0.5]], "relaxed_in": "r²SCAN", "starting_structure": "a calculated one from the Alexandria database"}, "ground_state": {"method": "r²SCAN", "program": "our DFT code", "energy_above_hull_meV_per_atom": 40, "magnetic_order": "none"}, "notes_on_the_results": {"notes": ["Within 1.5 eV of the Fermi level the density of states, per eV and atom and averaged over about 0.1 eV, is highest (0.79) at −0.40 eV. Within 1.5 eV of the Fermi level it is lowest (0.34) at the lower end of that range."]}, "run_times": {"this_property": ["Our DFT code, r²SCAN single point with density of states, 2 runs (9 atoms, 396 k-points, 2,000-point k-mesh for the density of states): 11 s each on 16 vCPUs (AMD EPYC).", "Of these, the runs added for the analysis of the shells (methods run: r²SCAN) used 2.9 vCPU-minutes.", "Of these, the runs added for the analysis of the Fermi level (methods run: r²SCAN) used 2.9 vCPU-minutes.", "A calculation may also rest on runs that weren't added for it."]}}